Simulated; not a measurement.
{"formula": "YNi2Si3", "space_group": "I4/mmm", "property": "relaxed structure and formation energy", "method": {"name": "r²SCAN", "program": "dft", "known_error": "On alloys and other crystals with few anions or none in our tests, it missed measured formation enthalpies by 0.05 eV per atom and volumes by 1.5% on average. Its competing phases and elements may have used any of our builds. Put on one zero, their energies agreed within 0.13 meV per atom in nine of ten, but about one magnetic run in fifty ended in another state."}, "notes": ["A learned potential took the relaxation's first steps, and DFT finished it. No distortion of lower symmetry was looked for, except any that an order of spins or orbitals brings, so the crystal may be unstable against one.", "The hull is built from a list of measured and predicted phases of these elements, in the same method. Most of those were relaxed by a learned potential and then loosely by DFT, which in a few left the potential's cell as it was.", "In our tests the cohesive energies of 22 transition metals missed by 0.4 eV per atom on average, and a compound carries its elements' errors in proportion.", "The states at the Fermi level are averaged over about 0.1 eV.", "A label such as Ni1 counts that element's sites, in the structure's order.", "The formation energy is relative to hcp Y (ferromagnetic in r²SCAN, unlike the real metal; the moments lower that metal by about 40 meV per Y atom), ferromagnetic fcc Ni and diamond Si.", "Our list of phases has no other structure of this formula, so none was compared."], "structure": {"cell": {"a": 3.898, "c": 23.714}, "sites": [["Y", "4e", 0, 0, 0.1501], ["Ni", "4d", 0, 0.5, 0.25], ["Ni", "4e", 0, 0, 0.402], ["Si", "4e", 0, 0, 0.3032], ["Si", "8g", 0, 0.5, 0.0499]], "relaxed_in": "r²SCAN", "before_relaxation": {"source": "a calculated one from the Alexandria database", "space_group": "I4/mmm", "cell": {"a": 3.92, "c": 23.855}, "sites": [["Y", "4e", 0, 0, 0.1501], ["Ni", "4d", 0, 0.5, 0.25], ["Ni", "4e", 0, 0, 0.4021], ["Si", "4e", 0, 0, 0.3036], ["Si", "8g", 0, 0.5, 0.0497]]}}, "values": {"formation_energy_eV_per_atom": -0.712, "energy_above_hull_meV_per_atom": 42, "cohesive_energy_eV_per_atom": 5.28, "band_gap_eV": 0.0, "states_at_fermi_level_per_eV_per_atom": 0.47, "unenhanced_sommerfeld_coefficient_mJ_per_K2_per_mol_of_atoms": 1.11, "density_g_per_cm3": 5.36, "volume_Å3_per_atom": 15.01, "magnetic_order": "none", "dimensions_of_bonding": 3, "is_polar": false, "nearest_neighbours_Å": {"Ni–Si": 2.26, "Y–Si": 2.97}, "neighbours": {"Y": "8 Si (4 at 2.97 and 4 at 3.07 Å) and 8 Ni (4 at 3.02 and 4 at 3.07 Å) [1 more Si at 3.63 Å]", "Ni1": "4 Si at 2.32 Å, 4 Ni at 2.76 Å and 4 Y at 3.07 Å", "Ni2": "5 Si (4 at 2.26 and 1 at 2.34 Å) and 4 Y at 3.02 Å", "Si1": "5 Ni (4 at 2.32 and 1 at 2.34 Å) and 4 Y at 2.97 Å", "Si2": "2 Ni at 2.26 Å, 1 Si at 2.37 Å and 2 Y at 3.07 Å [4 more Si at 2.76 Å]"}, "shortest_distances_of_other_pairs_Å": {"Y–Y": 3.9}, "lowest_mixture_of_other_formulas": [{"formula": "Y2Ni3Si6", "space_group": "Cmmm", "share_of_atoms": 0.611, "formation_energy_eV_per_atom": -0.749, "structure_is_from": "our own calculations"}, {"formula": "YNi2Si2", "space_group": "I4/mmm", "share_of_atoms": 0.278, "formation_energy_eV_per_atom": -0.873, "structure_is_from": "the Materials Project"}, {"formula": "NiSi", "space_group": "Pnma", "share_of_atoms": 0.111, "formation_energy_eV_per_atom": -0.475, "structure_is_from": "the Materials Project"}], "energy_above_that_mixture_meV_per_atom": 42}, "notes_on_the_results": {"notes": ["The relaxed crystal is itself among the listed phases, one built by analogy.", "No lower state came from starting with parallel or opposed spins. The first, coarse run had moments, which died in the relaxation."]}, "run_times": {"relaxation_and_ground_state": ["The learned potential PET-OMat, first guess at the structure, which DFT may not use (12 atoms): 12 s on 4 vCPUs (AMD EPYC).", "r²SCAN single point, 8 runs (12 atoms): from 7 s (200 k-points, light settings) to 21 s (243 k-points, spin-polarised, light settings) on 4 vCPUs (AMD EPYC), summing to 1.9 min.", "r²SCAN single point, 3 runs (24 atoms, 100 k-points, spin-polarised, light settings): 15 to 17 s each on 16 vCPUs (AMD EPYC), summing to 48 s.", "r²SCAN relaxation, 2 runs (12 atoms, 200 k-points, spin-polarised): 15 s (5 steps) and 18 s (8 steps) on 16 vCPUs (AMD EPYC).", "r²SCAN single point with band energies (12 atoms, 256 k-points, bands at 119 k-points): 14 s on 16 vCPUs (AMD EPYC).", "Together these used 34 vCPU-minutes."]}}